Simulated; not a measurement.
{"formula": "LiGaO2", "space_group": "Pna2_1", "property": "the electronic and static permittivities, Born charges and optical vibrations at Γ", "method": {"name": "the dielectric response, starting from the crystal as relaxed in HSEsol", "program": "our DFT code", "run_in": "HSEsol", "by_quantity": ["birefringence: HSEsol, of the electrons alone, at long wavelengths; in size", "refractive index: HSEsol, of the electrons alone, at long wavelengths"], "in_general": "Perturbation theory gives the electronic permittivity and, except in most magnets, the Born charges. Where it can't take the ground state's functional, another stands in. Harmonic vibrations give the ions' part. Against measurements, r²SCAN's electronic permittivity was typically 5% off (HSE06's 2%), at worst 31% high or 66% low, and the top frequency 3%. Across 120 crystals, r²SCAN's static permittivity was typically 4% off below 20, and 21% above. Our DFT code gives the electrons' response and force constants. A repeat uses VASP. Our own scripts take slopes where runs give only forces or Berry phases, impose symmetry and sum rules, find the modes, and apply Gonze and Lee's formulas.", "caveats": ["Our DFT code calculated the response to a field and the vibrations at Γ by perturbation theory in HSEsol, for the relaxed crystal. The force constants come from a coarser k-mesh than usual, and are corrected by the change that r²SCAN shows between the two. The field's k-mesh was a little too coarse. So the response is corrected by two thirds of the change that r²SCAN shows from that mesh to a converged one, since HSE06's electronic permittivity changed by about that share in our tests."]}, "structure": {"cell": {"a": 5.362, "b": 6.312, "c": 4.968}, "sites": [["Li", "4a", 0.082, 0.1243, 0], ["Ga", "4a", 0.0829, 0.6261, -0.0042], ["O", "4a", 0.0698, 0.6129, 0.6258], ["O", "4a", 0.0912, 0.1379, 0.6046]], "relaxed_in": "HSEsol", "starting_structure": "a measured one from the Crystallography Open Database"}, "values": {"electronic_permittivity": 3.0, "static_permittivity": 6.5, "refractive_index": 1.732, "birefringence": 0.028, "lowest_optical_vibration_at_Γ_in_cm⁻¹": 129, "highest_vibration_at_Γ_without_the_longitudinal_shift_in_cm⁻¹": 739, "highest_vibration_at_Γ_with_the_longitudinal_shift_in_cm⁻¹": 800}, "notes_on_the_results": {"notes": ["Our DFT code calculated the response to a field and the vibrations at Γ by perturbation theory in HSEsol, for the relaxed crystal. The force constants come from a coarser k-mesh than usual, and are corrected by the change that r²SCAN shows between the two. The field's k-mesh was a little too coarse. So the response is corrected by two thirds of the change that r²SCAN shows from that mesh to a converged one, since HSE06's electronic permittivity changed by about that share in our tests. Uncorrected, its mean is 2.99.", "Electronic permittivity ε∞, with the ions held: 3.03 along a, 2.94 along b and 3.03 along c, with a mean of 3.00. Well below the gap and above the vibrations, the mean gives a refractive index of 1.732, and the birefringence is 0.028.", "Born charges in e, as means over directions: Li +1.02, Ga +2.67, O1 −1.85 (principal values −2.40, −1.69 and −1.45), O2 −1.85 (principal values −2.39, −1.69 and −1.47). For a shift and a field along c they are +1.03, +2.73, −2.22 and −1.55.", "Static permittivity, with the ions free and the cell held: 6.49 along a, 6.00 along b and 6.99 along c, with a mean of 6.49. Of the 3.49 that the ions add to the mean, 0.52 comes from the vibration at 534 cm⁻¹ (kinetic energy 77% O and 20% Ga), 0.44 from that at 426 cm⁻¹ (71% Li and 27% O) and 0.42 from that at 412 cm⁻¹ (84% Li and 13% O). The lowest vibration that adds 0.1 or more is at 306 cm⁻¹ (72% O and 20% Ga), and adds 0.13. The polar vibrations' mean frequency, weighted by what each adds and taken over inverse squares, is 439 cm⁻¹. That leaves out those under 306 cm⁻¹, which together add only 0.08.", "Optical vibrations at Γ, without the longitudinal shift, run from 129 to 739 cm⁻¹, and number 45. The lowest one's kinetic energy is 81% Ga and 18% O, and the highest one's 99% O. With the field that a long polar wave brings, the highest frequency in any direction is 800 cm⁻¹, and that vibration's kinetic energy is 78% O and 15% Ga."]}, "run_times": {"this_calculation": ["Our DFT code, HSEsol DFPT Γ-point phonons with their ground state (16 atoms, 24 k-points): 6.7 min on 16 vCPUs (AMD EPYC).", "Our DFT code, r²SCAN DFPT Γ-point phonons with their ground state, 2 runs (16 atoms): 40 s (24 k-points) and 2.5 min (72 k-points) on 16 vCPUs (AMD EPYC).", "Our DFT code, HSEsol single point (16 atoms, 3×3×3 k-mesh): 20 s on 16 vCPUs (AMD EPYC).", "Our DFT code, HSEsol DFPT permittivity and Born charges with their ground state (16 atoms, 3×3×3 k-mesh): 3.7 min on 16 vCPUs (AMD EPYC).", "Our DFT code, r²SCAN DFPT permittivity and Born charges with their ground state (16 atoms, 3×3×3 k-mesh): 1.9 min on 4 vCPUs (AMD EPYC).", "Our DFT code, r²SCAN DFPT permittivity and Born charges with their ground state (16 atoms, 72 k-points, 288-point k-mesh for the field's response in a reduced basis): 70 s on 16 vCPUs (AMD EPYC).", "Together these used 4.2 vCPU-hours."]}}